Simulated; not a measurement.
{"formula": "Na2Pb2USe6", "space_group": "C2/m", "property": "refractive index and optical absorption", "method": {"name": "r²SCAN+rVV10 by independent particles, moved to HSE06's gap, without excitons, local fields, phonons or spin–orbit coupling", "program": "dft", "known_error": "In our tests on 54 crystals with direct gaps over 1.2 eV, it missed the refractive index measured below the gap by 3% on average, while Abbe numbers were about a quarter too high, and absorption near the edge was often only half the measured."}, "notes": ["The onsets share the error of HSE06's gap. In our three tests on gaps that end in an empty f level, HSE06 without spin–orbit coupling lay 0 to 1.1 eV above the measured optical gap.", "Coordinates of k are in the reciprocal axes of the conventional cell.", "The remaining notes are on the crystal's structure and ground state.", "Without spin–orbit coupling, the gap in r²SCAN+rVV10 of a compound of Pb, Bi or Po can be far wider than the real one, as it is in PbTe and Bi₂Te₃.", "With spin–orbit coupling a gap in r²SCAN+rVV10 is usually too narrow, so it needn't be nearer the real one than the gap without."], "caution": "Some of these results are doubtful; see the notes after them.", "values": {"refractive_index_at_long_wavelengths": 2.79, "electronic_permittivity": 7.77, "refractive_index_at_589_nm": 3.52, "refractive_index_at_589_nm_by_polarisation": {"perpendicular to the ab plane": 2.86, "along a": 3.73, "along b": 3.88}, "birefringence_at_long_wavelengths": 0.414, "birefringence_at_589_nm": 1.026, "abbe_number": null, "onset_of_direct_absorption_at_1_per_μm_eV": 2.09, "onset_above_band_gap_eV": 0.45, "onset_of_direct_absorption_at_10_per_μm_eV": 2.27, "direct_absorption_at_589_nm_per_μm": 1.2, "efficiency_of_an_ideal_solar_cell_0.5_μm_thick_by_direct_absorption_percent": 17.6}, "structure": {"cell": {"a": 7.479, "b": 12.536, "c": 7.124, "beta": 110.88}, "sites": [["Na", "4g", 0, 0.1788, 0], ["Pb", "4h", 0, 0.3323, 0.5], ["U", "2c", 0, 0, 0.5], ["Se", "4i", 0.2112, 0, 0.266], ["Se", "8j", 0.2325, 0.1515, 0.7379]], "relaxed_in": "r²SCAN+rVV10", "starting_structure": "a calculated one from the Alexandria database"}, "ground_state": {"method": "r²SCAN+rVV10", "program": "dft", "energy_above_hull_meV_per_atom": 64, "magnetic_order": "none"}, "notes_on_the_results": {"notes": ["Every transition is moved up by 0.89 eV, which makes the least direct gap 1.64 eV, as in HSE06. That is also its band gap.", "The transition across r²SCAN+rVV10's least direct gap, at the zone-boundary point k = (0.5, 0.5, 0), is forbidden or nearly so: its Kane energy 2|p|²/m is under 0.01 eV. The first transition at that point whose mean Kane energy is 1 eV or more lies 2.82 eV higher.", "Direct absorption that is under 1 per μm, but can still matter in a thick piece, begins at the least direct gap of 1.64 eV.", "The polarisations' onsets lie close together: their spread, from where one reaches 1 per μm to where all do, is 0.02 eV.", "Up to 9 eV, the mean ε₂, smoothed by 0.1 eV, has peaks of 7.5 at 2.6 eV and 16 at 5.1 eV.", "Light of 589 nm lies above the direct gap, so the index there is the real part of a complex one, which we haven't tested and which can change fast with the wavelength. The mean index rises by 0.0532 from 656 to 486 nm, for an Abbe number of 47.6, which doesn't count, since the crystal absorbs at or near those wavelengths.", "Sunlight (AM1.5G) offers 24.3 mA/cm² above the band gap of 1.64 eV, of which a film 500 nm thick on a mirror, with no reflection at its front, absorbs 14.4. With only the radiative loss of a perfect absorber with that gap, a film's efficiency would be 17.6%. That is as uncertain as the absorption near the edge.", "The shift exceeds the gap that it corrects, so the strength of the absorption near the edge is uncertain. With an empty 5f shell, the real absorption can begin far under HSE06's gap. UO₃'s begins about 1 eV under it (Wei et al., Chem. Sci. 16, 6744, 2025), and uranyl salts absorb from 2.5 eV (Skrodzki et al., Sci. Rep. 8, 11629, 2018), though our HSE06 gives UO₂F₂ a gap of 5.0 eV. If p, d or f levels of Pb and uranium form a band edge, spin–orbit coupling mixes them, which can brighten a weak or forbidden transition, though not one that parity forbids. r²SCAN+rVV10 misplaces the f levels of uranium, so the transitions from or to them are unreliable.", "Spin–orbit coupling, which is left out, narrows the least direct gap by 0.24 eV, and may move the onsets by as much. The absorption at 589 nm could then be much stronger."]}, "run_times": {"this_property": ["HSE06 single point with band energies (11 atoms, 60 k-points, bands at 7 k-points): 4.6 min on 16 vCPUs (Intel Xeon).", "r²SCAN+rVV10 single point with independent-particle optics (11 atoms, 5×5×5 k-mesh, 146 bands, k·p interpolation between the k-points): 50 s on 16 vCPUs (Intel Xeon).", "r²SCAN+rVV10 single point with independent-particle optics (11 atoms, 5×5×5 k-mesh, 1 k-point for the optics, 30 empty bands): 41 s on 16 vCPUs (Intel Xeon).", "Together these used 98 vCPU-minutes."]}}